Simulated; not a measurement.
{"formula": "C14H10Cl2N2O", "space_group": "P-1", "property": "orbital make-up of the electronic states", "method": {"name": "r²SCAN+rVV10, with Löwdin's projections of the states", "program": "our DFT code", "known_error": "In our tests on 61 crystals, our DFT code and VASP agreed within 0.05 eV on a centre and 1 point on a share nine times in ten, but another choice of orbitals often changes a share by 10 to 60% of itself, and typically moves a centre by 0.1 eV, or by 0.3 for an early metal's d and 0.7 for a metal's p."}, "notes": ["Our DFT code projects the states on free atoms' orbitals, made orthogonal by Löwdin's method, and our own script averages over energy, so counts and shares are approximate.", "A shell's centre is the mean energy of the middle 80% of its filled states, over all its element's atoms, and its marks are the means around their 10% and 90% points. Its count includes its share of the bonds, so a formally empty shell has one too.", "What a shell has below the lowest energy that is counted, as in the 2s bands of N, O and F, is left out, so its count can be short.", "Energies are from the valence-band top, and states are counted down to −12 eV. A shell may have gaps between its marks, so its centre is a mean and needn't be a level. Weight in a distant band can pull a mark far out, and the centre too.", "The shares of the highest filled and the lowest empty state are means over any states that are degenerate with them. Those within 0.3 eV can differ, since a flatter band nearby can outweigh that state.", "The rest of the states lies in shells that aren't named, such as most elements' outer s, or in no orbital, as between the atoms.", "The remaining notes are on the crystal's structure and ground state.", "In a crystal of molecules, the gap in r²SCAN+rVV10 was typically 35 to 45% narrower than by G₀W₀ in our tests."], "structure": {"cell": {"a": 7.68, "b": 9.11, "c": 9.741, "alpha": 102.77, "beta": 91.03, "gamma": 102.98}, "sites": [["C", "2i", 0.0162, 0.1739, 0.1881], ["C", "2i", 0.0146, 0.6819, 0.7506], ["C", "2i", 0.0571, 0.9543, 0.759], ["C", "2i", 0.1167, 0.6659, 0.6338], ["C", "2i", 0.1605, 0.9383, 0.6423], ["C", "2i", 0.1868, 0.7925, 0.5777], ["C", "2i", 0.3289, 0.3103, 0.9165], ["C", "2i", 0.3324, 0.1879, 0.6597], ["C", "2i", 0.3926, 0.3443, 0.0565], ["C", "2i", 0.3973, 0.2143, 0.8101], ["C", "2i", 0.4043, 0.3207, 0.5907], ["C", "2i", 0.4013, 0.8196, 0.0098], ["C", "2i", 0.4657, 0.8487, 0.1496], ["C", "2i", 0.4726, 0.7224, 0.9074], ["H", "2i", 0.0428, 0.4177, 0.2075], ["H", "2i", 0.03, 0.0659, 0.8045], ["H", "2i", 0.0987, 0.1607, 0.0991], ["H", "2i", 0.141, 0.5538, 0.5852], ["H", "2i", 0.2117, 0.2299, 0.4306], ["H", "2i", 0.2643, 0.7804, 0.4857], ["H", "2i", 0.2951, 0.8707, 0.9823], ["H", "2i", 0.3408, 0.4233, 0.1359], ["H", "2i", 0.3619, 0.405, 0.4194], ["H", "2i", 0.4215, 0.6969, 0.7983], ["O", "2i", 0.4624, 0.5781, 0.3524], ["N", "2i", 0.2318, 0.0649, 0.5843], ["N", "2i", 0.318, 0.3181, 0.4705], ["Cl", "2i", 0.1539, 0.3871, 0.8716], ["Cl", "2i", 0.3713, 0.9636, 0.2789]], "relaxed_in": "r²SCAN+rVV10", "starting_structure": "a measured one from the Crystallography Open Database"}, "values": {"filled_shells": {"C 2p": {"electrons_per_atom": 2.7, "centre_eV": -4.73, "lower_mark_eV": -9.4, "upper_mark_eV": -0.7}, "H 1s": {"electrons_per_atom": 0.6, "centre_eV": -5.89, "lower_mark_eV": -9.6, "upper_mark_eV": -3.1}, "O 2p": {"electrons_per_atom": 4.7, "centre_eV": -2.99, "lower_mark_eV": -6.6, "upper_mark_eV": -0.7}, "N 2p": {"electrons_per_atom": 3.8, "centre_eV": -4.71, "lower_mark_eV": -9.3, "upper_mark_eV": -0.8}, "Cl 3p": {"electrons_per_atom": 5.1, "centre_eV": -3.13, "lower_mark_eV": -6.3, "upper_mark_eV": -1.3}}, "shares_within_0.3_eV_of_the_valence_band_top_percent": {"C 2p": 67, "N 2p": 16, "Cl 3p": 9, "O 2p": 3, "the rest": 5}, "shares_within_0.3_eV_of_the_conduction_band_bottom_percent": {"C 2p": 52, "N 2p": 33, "O 2p": 8, "Cl 3p": 1, "the rest": 6}, "shares_of_the_highest_filled_state_percent": {"C 2p": 63, "N 2p": 20, "Cl 3p": 7, "O 2p": 4, "the rest": 6}, "shares_of_the_lowest_empty_state_percent": {"C 2p": 51, "N 2p": 33, "O 2p": 8, "Cl 3p": 1, "the rest": 6}}, "ground_state": {"method": "r²SCAN+rVV10", "program": "our DFT code", "energy_above_hull_meV_per_atom": 317, "magnetic_order": "none"}, "notes_on_the_results": {"notes": ["The remaining notes are on the crystal's structure and ground state.", "Its volume ends 6% smaller than in the measured structure from which it began. The calculation leaves out thermal and zero-point expansion."]}, "run_times": {"this_property": ["Our DFT code, r²SCAN+rVV10 single point with density of states (58 atoms, 36 k-points, 336-point k-mesh for the density of states): 2.8 min on 16 vCPUs (AMD EPYC)."]}}